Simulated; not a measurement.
{"formula": "Mg7(HAsO4)4(AsO4)2", "space_group": "P-1", "property": "relaxed structure and formation energy", "method": {"name": "r²SCAN", "program": "dft", "known_error": "On oxides and halides in our tests, it missed measured formation enthalpies by 0.07 eV per atom and volumes by 1% on average. Its competing phases and elements may have used any of our builds. Put on one zero, their energies agreed within 0.13 meV per atom in nine of ten, but about one magnetic run in fifty ended in another state."}, "notes": ["The hull is built from a list of measured and predicted phases of these elements, in the same method. Most of those were relaxed by a learned potential and then loosely by DFT, which in a few left the potential's cell as it was.", "A label such as Mg1 counts that element's sites, in the structure's order.", "The gap in r²SCAN is typically 20 to 30% too narrow, by our tests."], "structure": {"cell": {"a": 6.654, "b": 8.034, "c": 9.745, "alpha": 104.77, "beta": 107.96, "gamma": 101.11}, "sites": [["Mg", "1a", 0, 0, 0], ["Mg", "2i", 0.0557, 0.7096, 0.5146], ["Mg", "2i", 0.2758, 0.8059, 0.2865], ["Mg", "2i", 0.3822, 0.4598, 0.1104], ["H", "2i", 0.174, 0.8759, 0.8033], ["H", "2i", 0.3592, 0.4148, 0.5677], ["As", "2i", 0.0912, 0.5803, 0.8292], ["As", "2i", 0.2292, 0.1544, 0.7802], ["As", "2i", 0.4076, 0.2318, 0.3709], ["O", "2i", 0.0075, 0.185, 0.6604], ["O", "2i", 0.0595, 0.5431, 0.6448], ["O", "2i", 0.1161, 0.8001, 0.9082], ["O", "2i", 0.1323, 0.5465, 0.1591], ["O", "2i", 0.1975, 0.9247, 0.7176], ["O", "2i", 0.2202, 0.192, 0.9566], ["O", "2i", 0.2516, 0.0352, 0.233], ["O", "2i", 0.2586, 0.2988, 0.4833], ["O", "2i", 0.3193, 0.5286, 0.916], ["O", "2i", 0.3689, 0.7889, 0.5027], ["O", "2i", 0.4673, 0.2517, 0.77], ["O", "2i", 0.4723, 0.3976, 0.305]], "relaxed_in": "r²SCAN", "before_relaxation": {"source": "a measured one from the Crystallography Open Database", "space_group": "P-1", "cell": {"a": 6.644, "b": 8.042, "c": 9.75, "alpha": 104.7, "beta": 107.89, "gamma": 101.16}, "sites": [["Mg", "1a", 0, 0, 0], ["Mg", "2i", 0.0548, 0.7112, 0.5156], ["Mg", "2i", 0.2786, 0.8068, 0.2874], ["Mg", "2i", 0.3817, 0.4586, 0.1098], ["H", "2i", 0.176, 0.885, 0.789], ["H", "2i", 0.336, 0.369, 0.546], ["As", "2i", 0.0904, 0.5782, 0.8279], ["As", "2i", 0.2277, 0.1515, 0.7786], ["As", "2i", 0.4071, 0.2314, 0.3706], ["O", "2i", 0.0075, 0.1852, 0.6608], ["O", "2i", 0.0596, 0.5423, 0.645], ["O", "2i", 0.1134, 0.7981, 0.9053], ["O", "2i", 0.1327, 0.547, 0.1598], ["O", "2i", 0.1978, 0.925, 0.717], ["O", "2i", 0.2191, 0.1913, 0.955], ["O", "2i", 0.2538, 0.0344, 0.2322], ["O", "2i", 0.2577, 0.2973, 0.481], ["O", "2i", 0.3193, 0.5305, 0.917], ["O", "2i", 0.3694, 0.7886, 0.5031], ["O", "2i", 0.4649, 0.2528, 0.7696], ["O", "2i", 0.471, 0.3946, 0.3033]]}}, "values": {"formation_energy_eV_per_atom": -1.979, "energy_above_hull_meV_per_atom": 0, "cohesive_energy_eV_per_atom": 4.58, "band_gap_eV": 4.39, "gap_is_direct": false, "least_direct_gap_eV": 4.55, "density_g_per_cm3": 3.65, "volume_Å3_per_atom": 11.17, "magnetic_order": "none", "dimensions_of_bonding": 3, "is_polar": false, "nearest_neighbours_Å": {"H–O": 1.01, "As–O": 1.66, "Mg–O": 2.0}, "neighbours": {"Mg1": "6 O (2 at 2.04, 2 at 2.13 and 2 at 2.28 Å) [MgO₆ octahedron, uneven bonds, angles 86 to 94°]", "Mg2 and Mg4": "6 O at 2.03 to 2.18 Å [MgO₆ octahedron, angles 76 to 110°]", "Mg3": "5 O at 2.00 to 2.11 Å [distorted MgO₅ trigonal bipyramid]", "H1": "1 O at 1.05 Å, facing 1 O at 1.43 Å (O–H···O 173°)", "H2": "1 O at 1.01 Å, facing 1 O at 1.61 Å (O–H···O 176°)", "As1, As2 and As3": "4 O at 1.66 to 1.75 Å [AsO₄ tetrahedron, angles 103 to 117°]", "O1, O2, O4, O6, O7, O9, O10 and O11": "1 As at 1.67 to 1.69 Å and 2 Mg at 2.00 to 2.28 Å", "O3": "1 H at 1.43 Å (bonded to another atom), 1 As at 1.69 Å and 1 Mg at 2.04 Å", "O5 and O8": "1 H at 1.01 to 1.05 Å, 1 As at 1.74 to 1.75 Å and 1 Mg at 2.07 to 2.09 Å", "O12": "1 H at 1.61 Å (bonded to another atom), 1 As at 1.66 Å and 1 Mg at 2.03 Å"}, "shortest_distances_of_other_pairs_Å": {"Mg–Mg": 3.15}, "lowest_mixture_of_other_formulas": [{"formula": "Mg2(AsO4)(OH)", "space_group": "Pnnm", "share_of_atoms": 0.527, "formation_energy_eV_per_atom": -2.165, "structure_is_by_analogy": true}, {"formula": "MgAs2O6", "space_group": "P-31m", "share_of_atoms": 0.307, "formation_energy_eV_per_atom": -1.771, "structure_is_by_analogy": true}, {"formula": "Mg2As2O7·2H2O", "space_group": "P2_1/c", "share_of_atoms": 0.166, "formation_energy_eV_per_atom": -1.712}], "energy_above_that_mixture_meV_per_atom": -10}, "measured": ["Measured at an unlisted temperature: a = 6.644 Å, b = 8.042 Å, c = 9.750 Å, α = 104.70°, β = 107.89° and γ = 101.16° (Kolitsch and Bartu, Acta Crystallographica C, 2004; COD 2014290). The relaxed volume is 0.1% smaller. In the measured cell, the relaxed fractional coordinates put every atom but H within 0.03 Å of its measured place, and every H within 0.35 Å. A measured place of H is often rough, above all where it was found with X-rays, which hardly see H and put it too near the atom that it is bonded to.", "Measured: volume 11.18 Å³/atom (293 K, diffraction)."], "notes_on_the_results": {"notes": ["DFT reaches this structure both by itself and after a learned potential has taken the relaxation's first steps. No distortion of lower symmetry was looked for, except any that an order of spins or orbitals brings, so the crystal may be unstable against one.", "Through its 5 to 6 O, each Mg shares edges with 0 to 2 Mg, and corners with 0 to 4 Mg (Mg–O–Mg 117 to 123°) and 5 to 6 As. Through their 4 O, As1 and As2 each share corners with 7 Mg. Through its 4 O, As3 shares corners with 6 Mg.", "The formation energy is relative to hcp Mg, H₂ molecules, black As (not its usual form) and O₂ molecules.", "Another structure of this formula, one from the Materials Project in space group P-1 too but with its atoms arranged differently, lies 194 meV per atom above the crystal.", "No moments survive from a start with parallel spins.", "The band gap is indirect, from the zone-boundary point k = (0.5, 0, −0.5) to Γ. The least direct gap lies at Γ. Here k is in the reciprocal axes of the conventional cell."]}, "run_times": {"relaxation_and_ground_state": ["The learned potential PET-MAD, first guess at the structure, which DFT may not use (41 atoms): 27 s on 4 vCPUs (AMD EPYC).", "r²SCAN single point, 3 runs (41 atoms): from 18 s to 20 s (both of those: 36 k-points, spin-polarised) on 16 vCPUs (AMD EPYC), summing to 56 s.", "r²SCAN relaxation, 2 runs (41 atoms): 16 s (18 k-points, 8 steps) and 25 s (36 k-points, 7 steps) on 16 vCPUs (AMD EPYC).", "r²SCAN single point with band energies, 2 runs (41 atoms, 36 k-points): 14 s (bands at 22 k-points) and 29 s (bands at 91 k-points) on 16 vCPUs (AMD EPYC).", "Together these used 39 vCPU-minutes."]}}